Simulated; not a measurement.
{"formula": "LaBiS", "space_group": "P4/nmm", "property": "electron–phonon coupling and superconductivity", "method": {"name": "Harmonic phonons and their coupling to the electrons by linear response in r²SCAN, without spin–orbit coupling, and then the isotropic Eliashberg equations, with an assumed μ* of 0.13, the conventional value (arXiv:cond-mat/9604124), which we take at the phonons' root mean square energy", "program": "dft", "known_error": "In our tests on 39 superconductors it gave 0.3 to 5.5 times the measured transition temperature, and typically 1.3 times, on 20 its λ was typically 1.5 times the value inferred from experiment, and a few metals that hardly superconduct, or don't, got transitions of up to 12 K."}, "notes": ["The mesh of phonons stands for a supercell 12 Å wide. The electrons' smearing of 0.4 eV, with which the phonons were calculated, can hide a weak charge-density wave. For the sums over the Fermi surface, the phonons and their coupling were interpolated onto a much denser mesh.", "Spin–orbit coupling is left out, which may matter with Bi.", "A transition temperature of zero means that none was found down to 0.1 K."], "values": {"electron_phonon_coupling_lambda": 0.25, "lambda_by_the_element_that_moves": {"La": 0.05, "Bi": 0.19, "S": 0.01}, "three_lowest_branches_share_of_lambda_percent": 27, "most_strongly_coupled_share_of_the_zone_that_gives_half_of_lambda_percent": 22, "superconducting_temperature_K": 0.0, "superconducting_temperature_at_other_mu_star_K": {"0.10": 0, "0.16": 0}, "superconducting_temperature_anisotropic_K": 0.0, "sommerfeld_coefficient_with_phonon_enhancement_mJ_per_K2_per_mol_of_formula_units": 1.1, "states_of_both_spins_at_fermi_level_per_eV_per_atom": 0.13, "plasma_energy_eV": 5.1, "root_mean_square_fermi_speed_1e6_m_per_s": 1.49, "coupling_weighted_logarithmic_mean_phonon_energy_meV": 10, "coupling_weighted_root_mean_square_phonon_energy_meV": 13, "lambda_times_mean_square_phonon_energy_meV2": 39, "phonon_energy_below_which_half_of_lambda_lies_meV": 12, "highest_phonon_energy_meV": 32}, "structure": {"origin_choice": 2, "cell": {"a": 4.28, "c": 9.083}, "sites": [["La", "2c", 0.25, 0.25, 0.3126], ["Bi", "2a", 0.75, 0.25, 0], ["S", "2c", 0.25, 0.25, 0.6286]], "relaxed_in": "r²SCAN+rVV10", "starting_structure": "a calculated one from the Alexandria database"}, "ground_state": {"method": "r²SCAN+rVV10", "program": "dft", "energy_above_hull_meV_per_atom": 0, "magnetic_order": "none"}, "notes_on_the_results": {"notes": ["The values aren't for the structure given, but for the one to which it relaxes again in r²SCAN without dispersion forces, where its volume is 1.5% larger.", "With an eighth of the points on the mesh for the Fermi surface, λ comes out 3% lower. The full mesh's density of states is within 3% of the converged one. The phonons' own mesh wasn't refined. At q = (0, 0, 0.5), q = (0.5, 0, 0.5) and q = (0.5, 0.5, 0.5) in the reciprocal axes of the cell that is given, where a distortion would double the primitive cell, the phonons are merely interpolated, so an instability there could be missed.", "The remaining notes are on the crystal's structure and ground state.", "Spin–orbit coupling takes the ground state's density of states at the Fermi level from 0.11 to 0.16 per eV per atom."]}, "run_times": {"this_property": ["r²SCAN single point, 3 runs (6 atoms): from 9 s (64 k-points) to 11 s (512 k-points) on 4 vCPUs (Intel Xeon), summing to 30 s.", "r²SCAN relaxation, 2 runs (6 atoms): 18 s (100 k-points, 6 steps) and 20 s (216 k-points, 5 steps) on 4 vCPUs (Intel Xeon).", "r²SCAN DFPT electron–phonon coupling with its ground state, Boltzmann resistivity and Eliashberg equations (6 atoms, 216 k-points, 8-point q-mesh, 4,096-point fine k- and q-mesh): 2.7 h on 32 vCPUs (Intel Xeon).", "Together these used 86 vCPU-hours."]}}